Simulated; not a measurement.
{"material": "perovskite PbTiO₃, as a (111) film at −2% biaxial strain", "wanted": "its permittivity, soft modes and gap, as a capacitor's dielectric", "series": ["perovskite ATiO₃, as a (111) film at −2% biaxial strain: A changes", "perovskite PbTiO₃, as a (hkl) film at −2% biaxial strain: the film's plane changes", "perovskite PbTiO₃, as a (111) film under biaxial strain: the strain changes"], "method": "Plane-wave PAW DFT in VASP 6.6.1 (a patched build, r10), at 0 K and without spin, in a neutral periodic cell, Pb₄Ti₄O₁₂. It has a cutoff of 600 eV, mostly the GW potentials, a correction for Pulay stress, and 16 k-points, moved a quarter of a step off Γ. The learned potential PET-MAD searched for distortions from 33 shaken starts, and PBEsol relaxed its lowest 2 minima and went on from the lowest. Each functional relaxed the atoms and the lattice itself, and went on downhill wherever a vibration at Γ was unstable, alone or with a strain, whose stiffness was taken from the learned potential. So only distortions with this cell's period were tried. The film is a bulk cell with no surfaces, which can stretch and shear out of its plane. Its strain is counted from the stress-free cell's lattice in the same functional, made cubic at its own volume, and is positive in tension. Force constants are by central differences: along all 57 directions in PBEsol, and along the soft and polar ones (14 in r²SCAN+rVV10 and 15 in the LDA) in the others, with PBEsol's between the rest. Optical permittivities and Born charges are by perturbation theory, which VASP doesn't have for meta-GGAs. So each permittivity that is labelled r²SCAN+rVV10 has that functional's structure and forces, but PBEsol's optical part and Born charges on that structure. For fields of 1 MV/cm, the atoms are relaxed at fixed strain under the field's forces on their zero-field Born charges, with the symmetry that the field leaves. Gaps are on a finer mesh through Γ. A hybrid's is for the r²SCAN+rVV10 structure, as PBEsol's gap there plus the hybrid's change from it on a coarse mesh. The dielectric-dependent hybrid is PBE0 with its share of exact exchange set to 1 over PBEsol's mean optical permittivity there.", "definitions": "Permittivities are relative and at fixed strain, for one domain with classical ions at 0 K, and have no part from moving walls, hopping defects or carriers. a, b and c are the conventional axes of the ideal perovskite structure, as this cell deforms them. Where it shears them, values along a, b and c are along the three perpendicular directions that lie nearest to them. A mean is a third of the trace. A numerical range is for every force constant being 0.1 eV/Å² stiffer or softer, and a permittivity is given as over a value where a direction that carries a dipole is too flat to resolve. The permittivity between two fields is the change in electric displacement over the change in field, each applied to the relaxed cell. An axis's soft mode is the lowest transverse vibration that gives at least a tenth of the ions' permittivity along it, or else the one that gives most. Where several give about a tenth, a slight change in the forces can change which that is. Even with no strain, a film's plane can split equal vibrations, and so their share. A negative frequency is an imaginary one. A polar distortion is one that allows a polarisation which the ions on their ideal sites wouldn't, and may be only a dopant's off-centring. Shifts are from the nearest ideal sites, less the anions' mean shift. Their polarisation has no part from the electrons, and includes that of the atoms that move around a dopant or vacancy, which isn't ferroelectricity. Space groups hold within 0.012 Å, and coordinations are Hoppe's effective ones. A cell's framework is the bonds of the cations on Ti's sites, up to 1.3 times each one's mean length. The cell counts as its phase while it keeps most of the ideal framework's bonds, gains few others, and keeps roughly its shape, so it may be tilted, distorted, or rebuilt around a dopant.", "known_errors": ["Against measurements, where the first method is judged by marks that were set beforehand. In these checks alone, a cell with any polar distortion counts as having a 1/ε of 0, since none of the measured crystals is ferroelectric.", "1/ε of titanates and KTaO₃ at room temperature, in r²SCAN+rVV10, PBEsol and the LDA: 5 values are off by a mean 46%, 61% and 32%, or with signs −43%, −61% and −12% (mark 20%). That misses. Scored again afterwards, with each polar cell's own permittivity: 5 values are off by a mean 36%, 42% and 32%, or with signs −33%, −41% and −12%.", "1/ε of rutile, titanates and BaZrO₃ under 50 K, in r²SCAN+rVV10, PBEsol and the LDA: 6 values are off by a mean 32%, 49% and 31%, or with signs −27%, −49% and −2.7% (mark 20%). That misses.", "1/ε between undoped oxides or their axes, in r²SCAN+rVV10, PBEsol and the LDA: 20 changes are off by 23%, 24% and 26% of their mean size (mark 50%); the sign is right in 20, 20 and 20 of 20 (mark 80%). That passes. Scored again afterwards, with each polar cell's own permittivity: 20 changes are off by 24%, 26% and 26% of their mean size; the sign is right in 20, 19 and 20 of 20.", "Whether a crystal, alloy or strained film is ferroelectric when cold, in r²SCAN+rVV10, PBEsol and the LDA: it's right in 17, 15 and 17 of 19 (mark 80%). That passes.", "Anatase's soft mode under strain, with no measurement on strained rutile, in r²SCAN+rVV10, PBEsol and the LDA: 3 changes are off by 113%, 121% and 62% of their mean size (mark 50%); the sign is right in 3, 3 and 3 of 3 (mark 100%). That misses.", "SrTiO₃'s permittivity between ±1 MV/cm at room temperature, from a fit that is probably extrapolated, and which of two directions in rutile a field lowers more, in r²SCAN+rVV10, PBEsol and the LDA: 1 value is off by 39%, 54% and 17%, or with signs 39%, 54% and 17% (mark 30%); the sign is right in 1, 1 and 1 of 1 (mark 100%). That misses.", "Undoped oxides' soft modes at room temperature, in r²SCAN+rVV10, PBEsol and the LDA: 11 values are off by a mean 17%, 27% and 15%, or with signs −14%, −27% and −9% (mark 15%). That misses.", "Lattice constants from rutile to RuO₂, IrO₂ and SnO₂, in r²SCAN+rVV10, PBEsol and the LDA: 6 changes are off by 10%, 17% and 16% of their mean size (mark 20%); the sign is right in 6, 6 and 6 of 6 (mark 100%). That passes.", "Undoped oxides' lattice constants at room temperature, in r²SCAN+rVV10, PBEsol and the LDA: 12 values are off by a mean 0.2%, 0.3% and 1.2%, or with signs −0.2%, −0.3% and −1.2% (mark 0.5%). That passes.", "Undoped oxides' optical permittivity, which for the first method is PBEsol's on its structure, in r²SCAN+rVV10, PBEsol and the LDA: 7 values are off by a mean 15%, 16% and 15%, or with signs 15%, 16% and 15% (mark 10%). That misses.", "Undoped oxides' gaps, mostly optical ones, in HSE06, the dielectric-dependent hybrid, r²SCAN+rVV10, PBEsol and the LDA: 18 values are off by a mean 8%, 6%, 29%, 42% and 40%, or with signs −2.6%, 3.0%, −29%, −42% and −40% (mark 10%); 11 changes are off by 38%, 20%, 38%, 48% and 43% of their mean size (mark 50%); the sign is right in 10, 11, 10, 9 and 10 of 11 (mark 80%). That passes.", "A ferroelectric cell's permittivity is that of one frozen domain. So a dopant or strain that makes it more polar can lower it here, and yet raise it at room temperature, by bringing the Curie point nearer. No such permittivity has a check against measurements.", "A finer k-mesh moved a soft mode's force constant by up to 0.1 eV/Å² in rutile, anatase and SrTiO₃, which is about 3% of a permittivity of 100, and 30% of one of 1,000. Equivalent axes can differ by as much. Four cases were repeated whole on finer meshes, which moved their gaps by under 1%.", "In the first 63 repeats in Quantum ESPRESSO, with other potentials, PBEsol's 1/ε differed by a median 3%. Soft crystals differed more: KTaO₃'s permittivity was about 330 here and 2,500 there, and BaO's 109 and 75.", "The learned potential slightly favours polar forms. Of the first 135 cells that were searched again from another seed, two ended lower, by 1 and 4 meV per formula unit. "], "doubts": ["Some of these results are doubtful; see the notes after them."], "static_permittivity_normal_to_the_film": {"r²SCAN+rVV10": 73.6, "PBEsol": 94.2, "LDA": 49.4}, "static_permittivity_along_a_b_c": {"r²SCAN+rVV10": [232, 214, 87.1], "PBEsol": [288, 151, 116], "LDA": [192, 192, 164]}, "mean_static_permittivity": {"r²SCAN+rVV10": 178, "PBEsol": 185, "LDA": 183}, "principal_static_permittivities": {"r²SCAN+rVV10": [37.5, 232, 264], "PBEsol": [37.2, 224, 293], "LDA": [47.9, 247, 254]}, "optical_permittivity_along_a_b_c": {"PBEsol on the r²SCAN+rVV10 structure": [7.66, 7.63, 7.39], "PBEsol": [7.7, 7.5, 7.43], "LDA": [7.8, 7.8, 7.75]}, "normal to the film": {"static_permittivity's_numerical_range": {"r²SCAN+rVV10": [68.8, 79.6], "PBEsol": [86.1, 105], "LDA": [48.3, 50.6]}, "permittivity_between_fields_of_±1_MV_per_cm": {"r²SCAN+rVV10": 83.2, "PBEsol": 108, "LDA": 50.6}, "polarisation_gained_in_each_field_uC_per_cm2": {"r²SCAN+rVV10": [5.35, 9.2], "PBEsol": [6.41, 12.59], "LDA": [4.0, 4.77]}, "energy_stored_in_each_field_J_per_cm3": {"r²SCAN+rVV10": [2.51, 5.23], "PBEsol": [2.93, 7.11], "LDA": [1.93, 2.49]}}, "soft_mode_along_a_b_c_per_cm": {"r²SCAN+rVV10": [65, 65, 66], "PBEsol": [62, 62, 62], "LDA": [66, 66, 66]}, "its_share_of_the_ions'_permittivity": {"r²SCAN+rVV10": [0.4, 0.61, 0.63], "PBEsol": [0.32, 0.62, 0.35], "LDA": [0.24, 0.24, 0.79]}, "the_cell's_lowest_and_highest_optical_vibration_per_cm": {"PBEsol": [51, 805]}, "gap_eV": {"r²SCAN+rVV10": 2.19, "PBEsol": 1.88, "LDA": 1.83, "HSE06": 3.06, "dielectric-dependent hybrid": 2.88}, "dielectric-dependent_hybrid's_share_of_exact_exchange": 0.132, "space_group": {"r²SCAN+rVV10": "P1, with a polar distortion", "PBEsol": "P1, with a polar distortion", "LDA": "Cm, with a polar distortion"}, "a_b_c_A": {"r²SCAN+rVV10": [3.915, 3.922, 3.981], "PBEsol": [3.895, 3.953, 3.971], "LDA": [3.884, 3.884, 3.895]}, "angles_deg": {"r²SCAN+rVV10": [88.7, 88.8, 89.6], "PBEsol": [88.5, 89.4, 89.6], "LDA": [88.7, 88.7, 88.8]}, "volume_per_formula_unit_A3": {"r²SCAN+rVV10": 61.1, "PBEsol": 61.11, "LDA": 58.72}, "mean_polar_shift_of_Ti_along_a_b_c_A": {"r²SCAN+rVV10": [0.079, 0.095, 0.206], "PBEsol": [0.037, 0.154, 0.185], "LDA": [0.111, 0.111, 0.133]}, "polarisation_of_the_ions'_shifts_by_formal_charges_uC_per_cm2": {"r²SCAN+rVV10": 44.2, "PBEsol": 44.6, "LDA": 40.0}, "mean_angle_at_the_anions_that_join_octahedra_deg": {"r²SCAN+rVV10": 168.4, "PBEsol": 168.0, "LDA": 169.3}, "as_a_film": {"normal_along_a_b_c": [0.58, 0.58, 0.57], "mean_stress_in_the_plane_GPa": {"r²SCAN+rVV10": -3.1, "PBEsol": -2.2, "LDA": -4.8}, "energy_over_the_stress-free_cell_meV_per_formula_unit": {"r²SCAN+rVV10": 35.4, "PBEsol": 28.8, "LDA": 35.5}}, "what_explains_them_in_r²SCAN+rVV10": {"by_element": {"Pb": {"mean_bond_A": 2.685, "shortest_bond_A": 2.491, "coordination": 9.6, "largest_shift_A": 0.36, "mean_PBEsol_born_charge_along_a_b_c_e": [3.8, 3.79, 3.67]}, "Ti": {"mean_bond_A": 1.931, "shortest_bond_A": 1.812, "coordination": 5.2, "largest_shift_A": 0.24, "mean_PBEsol_born_charge_along_a_b_c_e": [6.29, 6.24, 5.86]}, "O": {"largest_shift_A": 0.03, "mean_PBEsol_born_charge_along_a_b_c_e": [-3.36, -3.34, -3.18]}}, "framework's_bonds": {"ideal": 24, "lost": 0, "new": 0}, "valence_edge": {"over_the_mean_potential_at_the_oxygen_cores_eV": 122.92, "elements'_shares": {"O": 0.66, "Pb": 0.33}}, "conduction_edge": {"over_the_mean_potential_at_the_oxygen_cores_eV": 125.11, "elements'_shares": {"Ti": 0.94, "O": 0.06}}}, "changes": {"from": "perovskite PbTiO₃, as a (111) film at 0% biaxial strain", "1000 over the static permittivity normal to the film": {"r²SCAN+rVV10": 8.1, "PBEsol": 6.1, "LDA": 15.7, "methods_agree_on_the_sign": "yes"}, "1000 over the mean static permittivity": {"r²SCAN+rVV10": 1.5, "PBEsol": 1.9, "LDA": 2.4, "methods_agree_on_the_sign": "yes"}, "the permittivity between fields of ±1 MV/cm normal to the film": {"r²SCAN+rVV10": -103.8, "PBEsol": -100.0, "LDA": -229.4, "methods_agree_on_the_sign": "yes"}, "the gap, in eV": {"r²SCAN+rVV10": 0.17, "PBEsol": 0.24, "LDA": 0.27, "HSE06": 0.15, "dielectric-dependent hybrid": 0.14, "methods_agree_on_the_sign": "yes"}}, "r²SCAN+rVV10_structure": {"cell_A": [[3.922, 3.937, 0.149], [3.906, -3.906, 0.0], [-0.016, -0.031, -7.961]], "fractional_positions": {"Pb": "0.0217 0.9981 0.4741; 0.0217 0.9981 0.9741; 0.5217 0.4981 0.4741; 0.5217 0.4981 0.9741", "Ti": "0.0108 0.4989 0.7373; 0.0108 0.4989 0.2373; 0.5108 0.9989 0.7373; 0.5108 0.9989 0.2373", "O": "0.9888 0.5010 0.5097; 0.9888 0.5010 0.0097; 0.2396 0.2482 0.7644; 0.4888 0.0010 0.5097; 0.2396 0.2482 0.2644; 0.4888 0.0010 0.0097; 0.2391 0.7537 0.7645; 0.2391 0.7537 0.2645; 0.7391 0.2537 0.7645; 0.7396 0.7482 0.7644; 0.7391 0.2537 0.2645; 0.7396 0.7482 0.2644"}}, "notes_on_the_results": {"doubts": ["The functionals end in different space groups, which adds to their differences.", "In PBEsol a field of 1 MV/cm polarises it over 50% more than its static permittivity would, so it's probably driven into or near another form, and may not come back.", "In r²SCAN+rVV10, PBEsol and the LDA the cell is polar, so its permittivity may be a frozen ferroelectric's, and far from that at room temperature."]}, "run_times": ["a search with the learned potential PET-MAD, 2 runs (20 atoms): 76 to 119 s each on 16 vCPUs (AMD EPYC).", "PBEsol relaxation in VASP, 5 runs (20 atoms): 95 to 983 s each on 16 vCPUs (AMD EPYC).", "PBEsol forces on displaced atoms in VASP, 3 runs (20 atoms): 895 to 1,893 s each on 16 vCPUs (AMD EPYC).", "r²SCAN+rVV10 relaxation in VASP, 4 runs (20 atoms): 796 to 1,377 s each on 16 vCPUs (AMD EPYC, Intel Xeon).", "PBEsol permittivity and Born charges by perturbation theory in VASP, 3 runs (20 atoms): 1,036 to 1,710 s each on 16 vCPUs (AMD EPYC).", "r²SCAN+rVV10 forces on displaced atoms in VASP, 5 runs (20 atoms): 616 to 1,315 s each on 16 vCPUs (AMD EPYC, Intel Xeon).", "r²SCAN+rVV10 relaxation under constant forces in VASP, 2 runs (20 atoms): 1,194 to 1,362 s each on 16 vCPUs (AMD EPYC).", "r²SCAN+rVV10 levels on a fine mesh in VASP (20 atoms): 388 s on 16 vCPUs (Intel Xeon).", "PBEsol relaxation under constant forces in VASP, 2 runs (20 atoms): 258 to 283 s each on 16 vCPUs (AMD EPYC).", "PBEsol levels on a fine mesh in VASP, 3 runs (20 atoms): 129 to 295 s each on 16 vCPUs (AMD EPYC, Intel Xeon).", "LDA relaxation in VASP, 3 runs (20 atoms): 564 to 854 s each on 16 vCPUs (AMD EPYC, Intel Xeon).", "LDA forces on displaced atoms in VASP, 2 runs (20 atoms): 892 to 1,448 s each on 16 vCPUs (AMD EPYC).", "LDA permittivity and Born charges by perturbation theory in VASP (20 atoms): 846 s on 16 vCPUs (AMD EPYC).", "LDA relaxation under constant forces in VASP, 2 runs (20 atoms): 213 to 215 s each on 16 vCPUs (AMD EPYC).", "LDA levels on a fine mesh in VASP (20 atoms): 278 s on 16 vCPUs (AMD EPYC).", "HSE06 single point in VASP, 2 runs (20 atoms): 557 to 578 s each on 32 vCPUs (AMD EPYC, Intel Xeon).", "dielectric-dependent hybrid single point in VASP (20 atoms): 403 s on 32 vCPUs (AMD EPYC)."]}